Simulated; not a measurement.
{"material": "TaSi₂ on InAlAs₂(001)", "family": "semiconductors under one contact", "design": {"semiconductor": "InAlAs2", "face": "(001)", "contact": "TaSi2"}, "name": "TaSi₂ on InAlAs₂(001)", "semiconductor": "InAlAs2", "semiconductor_face": "(001)", "contact": "TaSi2", "contact_structure": "CrSi₂ type", "contact_space_group": "P6_222", "spin": "none, so any magnetic order is left out", "terminating_element": null, "segregated_element": null, "method": "Periodic cells of alternating semiconductor and contact, each with two interfaces and its own orientation of the contact, which takes the strain. The learned potential PET-MAD chose each cell's endings and arrangement. Our DFT code then relaxed all but the semiconductor's middle in r²SCAN (PAW, 480 eV). A barrier joins r²SCAN's Fermi level to the bulk's HSE06 band edges through the electrostatic potential in that middle, with spin–orbit coupling in the valence edge. It and the interface energy are means of the cell's two interfaces. The interface energy is against the bulk semiconductor and the strained contact, whose strain energy is the learned potential's, at the chemical potentials given, which are in the middle of any range that is left free, and against the pure element for any added atoms. That with no reservoir has each cell at the potentials that favour it least, of those that the two crystals allow with the difference between the two mixed elements held as given. A relaxation has settled once its forces are under 0.12 eV/Å and the next step promises under 0.03 eV, or once they are under 0.35 eV/Å and two steps have gained under 0.03 eV.", "check_against_measurements": {"summary": "The calculated electron barriers were compared with 84 published values, for cleanly laid metals and a few silicides on 16 semiconductors, and their difference between two semiconductors under one contact was 0.42 eV off (root mean square), or 0.38 eV without two partly finished cases. Diamond, SiC, GaN and ZnO were then set aside, as their barriers had been 0.6 to 1.2 eV off in separate checks of changing the contact, and on the other eleven it was 0.30 eV off, against 0.58 eV for predicting none, with barriers that were 0.16 eV too low on average, and nearly 0.4 eV on ZnS, ZnTe and CdTe. The difference between two contacts on one III–V crystal was worse than predicting none, and so was that between two nitrides or other such compounds on Si or Ge. On Ge, counting a later comparison, six of the seven contacts that were calculated under 0.35 eV measure 0.49 to 0.60. The ordered alloys, InAs, GaSb, AlSb, AlP, BP, BAs, BeTe, CdSe, the polar faces of CdS, compound contacts on any of these but Si and Ge, hole barriers, interface energies and the effect of changing the face are unchecked.", "properties": {"electron barrier": {"bar": "missed, with an error in a change of 0.42 eV, against a bar of 0.40 and 1.50 for predicting no change, once two partly finished cases are counted", "least_change_taken_as_resolved": "0.45 eV"}}, "failed": {"a barrier's change between two contacts on one III–V crystal": "an error in a change of 0.22 eV, against a bar of 0.40 and 0.17 for predicting no change", "a barrier's change between two nitrides or other such compounds on Si or Ge": "an error in a change of 0.36 eV, against a bar of 0.40 and 0.26 for predicting no change"}}, "notes": ["with one cell, the barrier is that of the arrangement found, and another search could give a different one", "arsenic's chemical potential is against its layers as r²SCAN relaxed them, which lie much further apart than in grey arsenic", "every interface is clean and at 0 K; the search lets the outer 3 to 4 Å of each crystal mix, which for a reactive metal can take up most or all of the contact, as that may be only 11 Å thick", "the search is short and can miss the lowest arrangement, and the barriers have no image lowering or band bending", "the k-mesh is shifted to leave out the zone's centre, so states at a band's very edge aren't sampled; a negative barrier means that the Fermi level lies in the band, and its size is rough", "VASP supplied the band edges' small steps from the k-mesh to the true extrema, and the spin–orbit shift", "the two mixed elements' chemical potentials differ as the energies of formation of InAs and AlAs do, or as nearly as the contact allows", "InAlAs₂ is an ordered crystal, which stands for the alloy with equal parts"], "caution": "Some of these results are doubtful; see the notes after them.", "electron_barrier_eV": 0.41, "hole_barrier_eV": 0.95, "hse06_band_gap_eV": 1.36, "interface_energy_J_per_m2": 1.54, "interface_energy_with_no_reservoir_J_per_m2": 1.74, "values_are": "means over the cells", "cells_without_a_result": 0, "barrier_standard_error_eV": 0.14, "barrier_standard_error_is": "from the 0.14 eV by which such a contact's cells usually scatter", "chemical_potentials_against_the_elements_eV": {"In": -0.37, "Al": -0.85, "As": -0.37, "Ta": -0.69, "Si": -0.35}, "cells": [{"contact_face": "(0001)", "contact_strains_percent": [4.3, 0.4], "area_angstrom2": 103.6, "formula": "Al24As53In24Si80Ta41", "electron_barrier_eV": 0.41, "hole_barrier_eV": 0.95, "interface_energy_J_per_m2": 1.54, "rough_electron_barriers_at_the_semiconductors_upper_and_lower_faces_from_the_field_in_its_middle_eV": [0.27, 0.54], "k_mesh": [4, 2, 1], "largest_force_eV_per_angstrom": 0.074, "relaxation_settled": true, "thickest_mixed_layer_angstrom": 0.0, "contact_atoms": 121, "contact_atoms_over_3.6_angstrom_from_the_semiconductors": 90, "structure_from_the_learned_potential": {"lattice_angstrom": [[-8.311, 0.0, 0.0], [-4.156, -12.467, 0.0], [0.04, 3.217, 42.472]], "species": ["Ta", "Ta", "Ta", "Ta", "Si", "Si", "Si", "Si", "Si", "Si", "Si", "Si", "Ta", "Si", "Si", "Si", "Si", "Si", "Si", "Si", "Si", "Si", "Si", "Ta", "Ta", "Ta", "Ta", "Ta", "Si", "Si", "As", "As", "As", "As", "As", "In", "In", "In", "In", "In", "As", "As", "As", "As", "As", "As", "In", "Al", "Al", "Al", "Al", "Al", "Al", "As", "As", "As", "As", "As", "As", "In", "In", "In", "In", "In", "In", "As", "As", "As", "As", "As", "As", "Al", "Al", "Al", "Al", "Al", "Al", "As", "As", "As", "As", "As", "As", "In", "In", "In", "In", "In", "In", "As", "As", "As", "As", "As", "As", "Al", "Al", "Al", "Al", "Al", "Al", "As", "As", "As", "As", "As", "As", "In", "In", "In", "In", "In", "In", "As", "As", "As", "As", "As", "As", "Al", "Al", "Al", "Al", "Al", "Al", "As", "As", "As", "As", "As", "Ta", "As", "Ta", "Ta", "Si", "Si", "Si", "Si", "Si", "Si", "Si", "Si", "Ta", "Ta", "Si", "Ta", "Si", "Si", "Si", "Si", "Si", "Ta", "Ta", "Ta", "Si", "Si", "Si", "Si", "Ta", "Ta", "Si", "Si", "Si", "Si", "Si", "Si", "Si", "Ta", "Ta", "Ta", "Ta", "Ta", "Si", "Si", "Si", "Si", "Si", "Ta", "Ta", "Ta", "Ta", "Ta", "Si", "Si", "Si", "Si", "Si", "Si", "Si", "Si", "Si", "Si", "Si", "Si", "Si", "Si", "Si", "Si", "Si", "Si", "Si", "Si", "Ta", "Ta", "Ta", "Ta", "Ta", "Si", "Si", "Si", "Si", "Si", "Ta", "Ta", "Ta", "Ta", "Ta", "Si", "Si", "Si", "Si", "Si"], "cartesian_positions_angstrom": [[-6.254, -0.735, -15.416], [-2.092, -3.275, -15.398], [-6.243, -10.747, -15.364], [-6.258, -5.722, -15.356], [-7.609, -8.321, -15.383], [-4.886, -8.139, -15.382], [-9.006, -10.655, -15.358], [-3.482, -0.811, -15.365], [-11.799, -10.814, -15.357], [-4.851, -3.197, -15.358], [-3.486, -5.814, -15.34], [-7.66, -3.348, -15.351], [-10.405, -8.236, -15.353], [-0.684, -0.652, -15.352], [-9.008, -5.657, -15.331], [-4.853, -0.967, -13.284], [-4.793, -10.412, -13.24], [-3.476, -3.042, -13.256], [-7.63, -0.982, -13.266], [-7.676, -10.476, -13.229], [-9.023, -3.012, -13.248], [-4.826, -5.993, -13.214], [-7.692, -6.05, -13.21], [-6.244, -3.164, -13.193], [-2.097, -5.863, -13.166], [-10.402, -10.61, -13.212], [-2.095, -0.814, -13.182], [-6.25, -8.244, -13.07], [-3.567, -8.207, -13.178], [-8.93, -8.25, -13.17], [-8.247, -4.446, -11.581], [-4.147, -11.979, -11.596], [-4.236, -4.441, -11.55], [-8.399, -11.993, -11.567], [-10.407, -8.508, -11.326], [-6.239, -9.752, -10.453], [-6.238, -2.216, -10.422], [-2.088, -1.783, -10.431], [-6.223, -6.783, -10.378], [-10.388, -6.097, -10.105], [-8.325, -2.067, -8.726], [-4.149, -2.067, -8.719], [-8.216, -6.264, -8.616], [-4.237, -6.268, -8.604], [-8.097, -10.352, -8.529], [-4.351, -10.36, -8.544], [-10.375, -10.623, -9.727], [-8.3, -8.279, -7.195], [-8.289, -4.13, -7.311], [-4.156, -8.289, -7.197], [-4.178, -4.13, -7.304], [-4.112, -0.045, -7.27], [-0.04, -0.047, -7.277], [-10.384, -8.312, -5.89], [-2.076, -4.163, -5.957], [-6.227, -8.305, -5.867], [-6.235, -4.138, -5.922], [-10.389, -12.455, -5.956], [-6.23, -12.49, -5.888], [-10.389, -10.389, -4.298], [-2.078, -6.233, -4.298], [-6.233, -10.389, -4.298], [-6.233, -6.233, -4.298], [-6.233, -2.078, -4.298], [-2.078, -2.078, -4.298], [-8.311, -10.389, -2.695], [-8.311, -6.233, -2.695], [-4.156, -10.389, -2.695], [-4.156, -6.233, -2.695], [-4.156, -2.078, -2.695], [-8.311, -2.078, -2.695], [-8.311, -8.311, -1.348], [-8.311, -4.156, -1.348], [-4.156, -8.311, -1.348], [-4.156, -4.156, -1.348], [-4.156, 0.0, -1.348], [0.0, 0.0, -1.348], [-10.389, -8.311, 0.0], [-2.078, -4.156, 0.0], [-6.233, -8.311, 0.0], [-6.233, -4.156, 0.0], [-10.389, -12.467, 0.0], [-6.233, -12.467, 0.0], [-10.389, -10.389, 1.603], [-2.078, -6.233, 1.603], [-6.233, -10.389, 1.603], [-6.233, -6.233, 1.603], [-6.233, -2.078, 1.603], [-2.078, -2.078, 1.603], [-8.311, -10.389, 3.206], [-8.311, -6.233, 3.206], [-4.156, -10.389, 3.206], [-4.156, -6.233, 3.206], [-4.156, -2.078, 3.206], [-8.311, -2.078, 3.206], [-8.311, -8.311, 4.554], [-8.311, -4.156, 4.554], [-4.156, -8.311, 4.554], [-4.156, -4.156, 4.554], [-4.156, 0.0, 4.554], [0.0, 0.0, 4.554], [-10.387, -8.29, 5.912], [-2.076, -4.128, 5.922], [-6.236, -8.35, 5.921], [-6.236, -4.189, 5.912], [-10.389, -12.474, 5.892], [-6.235, -12.471, 5.914], [-6.192, -2.094, 7.47], [-10.435, -10.387, 7.467], [-6.23, -6.275, 7.511], [-2.09, -6.203, 7.511], [-2.12, -2.057, 7.542], [-6.204, -10.42, 7.544], [-8.273, -1.966, 9.058], [-8.359, -10.52, 9.066], [-4.159, -6.248, 9.11], [-8.316, -6.242, 9.153], [-4.194, -2.127, 9.178], [-4.122, -10.372, 9.171], [-8.281, -3.995, 10.381], [-8.361, -8.49, 10.389], [-4.194, -4.235, 10.504], [-4.134, -8.272, 10.492], [-4.198, -0.058, 10.54], [-12.409, -12.439, 10.54], [-2.001, -4.391, 11.705], [-6.316, -8.111, 11.701], [-2.069, -0.022, 11.729], [-6.309, -4.086, 11.93], [-10.355, -8.401, 11.951], [-8.31, -6.251, 12.082], [-6.224, -0.014, 12.125], [-6.219, -2.422, 14.09], [-10.366, -10.098, 14.089], [-3.56, -7.5, 14.108], [-4.7, -5.027, 14.121], [-7.586, -4.931, 14.13], [-3.528, -2.482, 14.135], [-7.672, -10.016, 14.129], [-8.911, -2.498, 14.137], [-4.745, -10.029, 14.141], [-8.987, -7.583, 14.139], [-2.035, -4.953, 14.18], [-6.232, -7.563, 14.177], [-8.867, -12.485, 14.21], [-6.217, -12.493, 14.21], [-11.876, -12.493, 14.21], [-4.815, -2.581, 16.279], [-3.457, -9.937, 16.28], [-7.615, -2.434, 16.284], [-8.966, -10.086, 16.282], [-6.197, -5.021, 16.291], [-10.386, -7.498, 16.292], [-2.06, -2.516, 16.315], [-8.942, -5.071, 16.307], [-7.635, -7.446, 16.304], [-3.479, -4.953, 16.316], [-4.788, -7.566, 16.315], [-6.214, -10.004, 16.314], [-10.371, -12.493, 16.337], [-0.65, -0.089, 16.374], [-7.624, -12.432, 16.375], [-6.951, -11.233, 18.479], [-11.118, -8.749, 18.451], [-6.956, -6.258, 18.452], [-2.808, -3.764, 18.465], [-6.963, -1.282, 18.466], [-4.125, -11.238, 18.479], [-8.297, -8.758, 18.452], [-4.136, -6.262, 18.473], [-8.285, -3.768, 18.456], [-4.148, -1.289, 18.479], [-9.619, -11.241, 18.466], [-5.464, -8.758, 18.464], [-9.627, -6.263, 18.453], [-5.463, -3.774, 18.454], [-1.32, -1.291, 18.482], [-6.215, -12.498, 20.619], [-10.371, -9.999, 20.615], [-6.215, -7.509, 20.611], [-2.058, -5.016, 20.614], [-6.214, -2.527, 20.617], [-7.624, -0.099, 20.627], [-7.629, -10.062, 20.624], [-3.467, -7.578, 20.623], [-7.624, -5.085, 20.621], [-3.468, -2.594, 20.63], [-4.8, -9.928, 20.629], [-8.955, -7.438, 20.616], [-4.803, -4.946, 20.63], [-8.951, -2.461, 20.629], [-8.956, -12.425, 20.628], [-3.471, -9.944, 22.795], [-7.631, -7.445, 22.79], [-3.472, -4.95, 22.798], [-7.624, -2.461, 22.8], [-7.627, -12.432, 22.798], [-0.639, -0.094, 22.797], [-8.953, -10.068, 22.795], [-4.797, -7.57, 22.794], [-8.948, -5.081, 22.796], [-4.794, -2.586, 22.796], [-10.368, -12.498, 22.805], [-6.213, -10.004, 22.801], [-10.366, -7.504, 22.801], [-6.212, -5.018, 22.812], [-2.056, -2.528, 22.806], [-6.954, -11.249, 24.946], [-11.12, -8.748, 24.931], [-6.953, -6.278, 24.948], [-2.807, -3.776, 24.96], [-6.957, -1.284, 24.949], [-4.133, -11.254, 24.972], [-8.291, -8.759, 24.967], [-4.133, -6.268, 24.967], [-8.292, -3.769, 24.97], [-4.128, -1.283, 24.973], [-9.618, -11.26, 24.945], [-5.464, -8.752, 24.943], [-9.618, -6.255, 24.956], [-5.471, -3.754, 24.953], [-1.298, -1.288, 24.943]]}, "structure_relaxed_in_r2scan": {"lattice_angstrom": [[-8.311, 0.0, 0.0], [-4.156, -12.467, 0.0], [0.021, 3.314, 42.434]], "species": ["Ta", "Ta", "Ta", "Ta", "Si", "Si", "Si", "Si", "Si", "Si", "Si", "Si", "Ta", "Si", "Si", "Si", "Si", "Si", "Si", "Si", "Si", "Si", "Si", "Ta", "Ta", "Ta", "Ta", "Ta", "Si", "Si", "As", "As", "As", "As", "As", "In", "In", "In", "In", "In", "As", "As", "As", "As", "As", "As", "In", "Al", "Al", "Al", "Al", "Al", "Al", "As", "As", "As", "As", "As", "As", "In", "In", "In", "In", "In", "In", "As", "As", "As", "As", "As", "As", "Al", "Al", "Al", "Al", "Al", "Al", "As", "As", "As", "As", "As", "As", "In", "In", "In", "In", "In", "In", "As", "As", "As", "As", "As", "As", "Al", "Al", "Al", "Al", "Al", "Al", "As", "As", "As", "As", "As", "As", "In", "In", "In", "In", "In", "In", "As", "As", "As", "As", "As", "As", "Al", "Al", "Al", "Al", "Al", "Al", "As", "As", "As", "As", "As", "Ta", "As", "Ta", "Ta", "Si", "Si", "Si", "Si", "Si", "Si", "Si", "Si", "Ta", "Ta", "Si", "Ta", "Si", "Si", "Si", "Si", "Si", "Ta", "Ta", "Ta", "Si", "Si", "Si", "Si", "Ta", "Ta", "Si", "Si", "Si", "Si", "Si", "Si", "Si", "Ta", "Ta", "Ta", "Ta", "Ta", "Si", "Si", "Si", "Si", "Si", "Ta", "Ta", "Ta", "Ta", "Ta", "Si", "Si", "Si", "Si", "Si", "Si", "Si", "Si", "Si", "Si", "Si", "Si", "Si", "Si", "Si", "Si", "Si", "Si", "Si", "Si", "Ta", "Ta", "Ta", "Ta", "Ta", "Si", "Si", "Si", "Si", "Si", "Ta", "Ta", "Ta", "Ta", "Ta", "Si", "Si", "Si", "Si", "Si"], "cartesian_positions_angstrom": [[-6.229, -0.806, -15.372], [-2.091, -3.362, -15.372], [-6.24, -10.824, -15.31], [-6.235, -5.813, -15.31], [-7.629, -8.412, -15.354], [-4.846, -8.222, -15.354], [-9.002, -10.743, -15.328], [-3.478, -0.888, -15.334], [-11.799, -10.917, -15.328], [-4.842, -3.282, -15.332], [-3.474, -5.893, -15.33], [-7.672, -3.464, -15.328], [-10.393, -8.317, -15.344], [-0.646, -0.703, -15.33], [-8.987, -5.716, -15.328], [-4.836, -1.064, -13.243], [-4.755, -10.473, -13.193], [-3.482, -3.102, -13.242], [-7.627, -1.09, -13.234], [-7.711, -10.528, -13.198], [-9.003, -3.076, -13.235], [-4.763, -6.106, -13.199], [-7.721, -6.164, -13.195], [-6.243, -3.267, -13.195], [-2.074, -5.93, -13.197], [-10.401, -10.711, -13.194], [-2.075, -0.896, -13.197], [-6.237, -8.319, -13.102], [-3.538, -8.312, -13.178], [-8.939, -8.318, -13.176], [-8.289, -4.555, -11.562], [-4.183, -12.079, -11.558], [-4.168, -4.543, -11.532], [-8.312, -12.09, -11.53], [-10.396, -8.326, -11.315], [-6.255, -9.812, -10.462], [-6.231, -2.291, -10.446], [-2.085, -1.874, -10.448], [-6.213, -6.824, -10.464], [-10.38, -6.075, -9.916], [-8.314, -2.079, -8.729], [-4.158, -2.079, -8.721], [-8.135, -6.264, -8.574], [-4.31, -6.272, -8.566], [-8.159, -10.356, -8.565], [-4.33, -10.364, -8.571], [-10.399, -10.576, -9.913], [-8.305, -8.308, -7.196], [-8.279, -4.122, -7.293], [-4.161, -8.319, -7.196], [-4.184, -4.125, -7.29], [-4.128, -0.034, -7.288], [-0.036, -0.037, -7.291], [-10.388, -8.312, -5.879], [-2.075, -4.167, -5.944], [-6.233, -8.312, -5.852], [-6.232, -4.134, -5.896], [-10.393, -12.457, -5.944], [-6.237, -12.488, -5.894], [-10.389, -10.389, -4.298], [-2.078, -6.233, -4.298], [-6.233, -10.389, -4.298], [-6.233, -6.233, -4.298], [-6.233, -2.078, -4.298], [-2.078, -2.078, -4.298], [-8.311, -10.389, -2.695], [-8.311, -6.233, -2.695], [-4.156, -10.389, -2.695], [-4.156, -6.233, -2.695], [-4.156, -2.078, -2.695], [-8.311, -2.078, -2.695], [-8.311, -8.311, -1.348], [-8.311, -4.156, -1.348], [-4.156, -8.311, -1.348], [-4.156, -4.156, -1.348], [-4.156, 0.0, -1.348], [0.0, 0.0, -1.348], [-10.389, -8.311, 0.0], [-2.078, -4.156, 0.0], [-6.233, -8.311, 0.0], [-6.233, -4.156, 0.0], [-10.389, -12.467, 0.0], [-6.233, -12.467, 0.0], [-10.389, -10.389, 1.603], [-2.078, -6.233, 1.603], [-6.233, -10.389, 1.603], [-6.233, -6.233, 1.603], [-6.233, -2.078, 1.603], [-2.078, -2.078, 1.603], [-8.311, -10.389, 3.206], [-8.311, -6.233, 3.206], [-4.156, -10.389, 3.206], [-4.156, -6.233, 3.206], [-4.156, -2.078, 3.206], [-8.311, -2.078, 3.206], [-8.311, -8.311, 4.554], [-8.311, -4.156, 4.554], [-4.156, -8.311, 4.554], [-4.156, -4.156, 4.554], [-4.156, 0.0, 4.554], [0.0, 0.0, 4.554], [-10.385, -8.275, 5.907], [-2.074, -4.137, 5.924], [-6.237, -8.331, 5.923], [-6.236, -4.193, 5.908], [-10.389, -12.469, 5.88], [-6.234, -12.468, 5.912], [-6.18, -2.09, 7.456], [-10.439, -10.38, 7.451], [-6.234, -6.264, 7.537], [-2.073, -6.204, 7.536], [-2.109, -2.06, 7.542], [-6.202, -10.409, 7.541], [-8.252, -1.945, 9.036], [-8.37, -10.525, 9.035], [-4.153, -6.237, 9.113], [-8.309, -6.234, 9.184], [-4.191, -2.125, 9.16], [-4.116, -10.35, 9.153], [-8.258, -3.95, 10.377], [-8.366, -8.52, 10.374], [-4.15, -4.219, 10.504], [-4.16, -8.26, 10.496], [-4.188, -0.053, 10.517], [-12.423, -12.417, 10.516], [-1.956, -4.268, 11.702], [-6.351, -8.208, 11.695], [-2.071, 0.0, 11.701], [-6.272, -4.153, 11.92], [-10.357, -8.327, 11.928], [-8.306, -6.242, 12.108], [-6.226, 0.003, 12.084], [-6.237, -2.46, 14.053], [-10.351, -10.042, 14.048], [-3.573, -7.474, 14.108], [-4.702, -5.037, 14.117], [-7.587, -4.883, 14.114], [-3.585, -2.454, 14.109], [-7.706, -9.988, 14.077], [-8.885, -2.508, 14.081], [-4.694, -10.045, 14.11], [-8.999, -7.619, 14.116], [-2.025, -4.987, 14.16], [-6.25, -7.514, 14.158], [-8.867, -12.478, 14.156], [-6.217, -12.484, 14.188], [-11.879, -12.49, 14.154], [-4.817, -2.58, 16.251], [-3.46, -9.918, 16.249], [-7.621, -2.406, 16.251], [-8.967, -10.096, 16.25], [-6.199, -5.013, 16.289], [-10.392, -7.483, 16.286], [-2.059, -2.532, 16.252], [-8.948, -5.095, 16.282], [-7.64, -7.402, 16.279], [-3.465, -4.927, 16.291], [-4.812, -7.573, 16.29], [-6.219, -9.971, 16.252], [-10.372, -12.485, 16.292], [-0.656, -0.107, 16.318], [-7.622, -12.393, 16.318], [-6.97, -11.219, 18.435], [-11.133, -8.752, 18.43], [-6.979, -6.253, 18.436], [-2.815, -3.746, 18.435], [-6.976, -1.268, 18.438], [-4.133, -11.232, 18.44], [-8.3, -8.746, 18.428], [-4.138, -6.249, 18.441], [-8.286, -3.756, 18.432], [-4.143, -1.267, 18.444], [-9.611, -11.231, 18.437], [-5.462, -8.753, 18.434], [-9.609, -6.251, 18.435], [-5.452, -3.747, 18.432], [-1.305, -1.28, 18.434], [-6.215, -12.483, 20.591], [-10.374, -9.99, 20.599], [-6.215, -7.499, 20.596], [-2.062, -5.004, 20.594], [-6.214, -2.508, 20.6], [-7.637, -0.097, 20.593], [-7.641, -10.066, 20.597], [-3.481, -7.575, 20.597], [-7.64, -5.084, 20.598], [-3.48, -2.591, 20.598], [-4.794, -9.912, 20.597], [-8.948, -7.417, 20.592], [-4.796, -4.924, 20.601], [-8.947, -2.434, 20.598], [-8.952, -12.401, 20.593], [-3.482, -9.923, 22.778], [-7.636, -7.428, 22.776], [-3.481, -4.926, 22.778], [-7.637, -2.439, 22.777], [-7.633, -12.411, 22.775], [-0.64, -0.084, 22.776], [-8.953, -10.06, 22.778], [-4.796, -7.57, 22.776], [-8.95, -5.08, 22.778], [-4.795, -2.58, 22.777], [-10.37, -12.484, 22.772], [-6.218, -9.988, 22.774], [-10.368, -7.499, 22.774], [-6.217, -5.003, 22.785], [-2.062, -2.509, 22.776], [-6.973, -11.223, 24.937], [-11.14, -8.735, 24.92], [-6.969, -6.258, 24.944], [-2.816, -3.761, 24.934], [-6.972, -1.268, 24.933], [-4.138, -11.238, 24.947], [-8.302, -8.74, 24.946], [-4.137, -6.25, 24.937], [-8.295, -3.756, 24.94], [-4.131, -1.264, 24.943], [-9.614, -11.251, 24.938], [-5.459, -8.736, 24.933], [-9.616, -6.248, 24.934], [-5.463, -3.748, 24.944], [-1.292, -1.269, 24.918]]}}], "notes_on_the_results": {"notes": ["in cell 1 the two interfaces together are rich in the semiconductor's anions, as the search could choose among a face's endings and add atoms; a real contact with fewer to draw on could have another barrier", "the search could add or remove atoms at the chemical potentials given, as if from a reservoir, and the interface energy includes what that gained; had the two crystals been their only source, with pure elements left over or the alloy's proportions shifted, the same cells would give 1.74 J/m², or less if those elements reacted in turn", "along (001) this ordered alloy is a stack of pure planes, and the search tried only three of each face's four endings, so which parent compound's layer meets the contact, and a surplus of up to a plane, may come from that limit or from only a slight preference"]}, "run_times": ["structure search with the learned potential PET-MAD (222 atoms): 1,092 s on 16 vCPUs (AMD EPYC).", "r²SCAN relaxation in our DFT code (222 atoms): 482 s on 60 vCPUs (AMD EPYC).", "r²SCAN single point in our DFT code (222 atoms): 558 s on 60 vCPUs (Intel Xeon)."]}